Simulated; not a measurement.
{"formula": "Cu2ZnIn2S5", "space_group": "Cm", "property": "point defect", "of": {"defect": "S vacancy", "site": ["S", "2a", 0.4963, 0, 0.7749]}, "method": {"name": "DD-RSH-CAM supercell at one k-point, with the atoms held where r²SCAN left them after a search in PBEsol, and corrected for its size", "program": "VASP 6.6.1, with our DFT code for the band gap and the permittivities, and pydefect 0.10.1 for the correction", "known_error": "Seven anion vacancies' levels were 0.2 eV from measured ones on average."}, "notes": ["Those differ slightly, which adds to the error of any difference between the runs, and can by itself fail a check.", "The remaining notes are on the crystal's structure and ground state.", "r²SCAN puts Cu's and Ag's filled d levels too high, so such a compound's gap is typically 0.6 to 1.1 eV too narrow, and can close."], "caution": "Some of these results are doubtful; see the notes after them.", "values": {"host_band_gap_eV": 1.67}, "structure": {"cell": {"a": 20.263, "b": 3.91, "c": 5.477, "beta": 105.68}, "sites": [["Cu", "2a", 0, 0, 0], ["Cu", "2a", 0.1998, 0, 0.2017], ["Zn", "2a", 0.4062, 0, 0.4154], ["In", "2a", 0.5965, 0, 0.6031], ["In", "2a", 0.8025, 0, 0.8183], ["S", "2a", 0.1005, 0, 0.3269], ["S", "2a", 0.3004, 0, 0.5311], ["S", "2a", 0.4963, 0, 0.7749], ["S", "2a", 0.7001, 0, 0.98], ["S", "2a", 0.9073, 0, 0.1755]], "relaxed_in": "r²SCAN", "starting_structure": "a calculated one from the Materials Project"}, "ground_state": {"method": "r²SCAN", "program": "our DFT code", "energy_above_hull_meV_per_atom": 12, "magnetic_order": "none"}, "notes_on_the_results": {"notes": ["Charges from +2 to 0 were calculated, in a supercell of 50 atoms whose images lie 9.5 Å apart. There, at one mean-value k-point, away from Γ, VASP relaxed nine defect structures with PBEsol, and then, with r²SCAN, the best at each charge that the defect held. A relaxation stops, often at its first step in the second functional, once it is predicted to gain under 4 meV more in the first or 8 meV in the second, and that gain is counted. One that runs out of steps may have up to 50 meV left. The size correction (after Kumagai and Oba) uses a static permittivity of 10.5 to 10.9 by axis, from our DFT code's perturbation theory with r²SCAN. That functional gives this crystal a direct gap of only 0.32 eV, so the permittivity is a rough one, from a coarse k-mesh that avoids the points of high symmetry. Of three sites it is on the one that is lowest at a charge of +2, by 0.13 and 0.16 eV in PBEsol. Its other charges were started only there, and on another site its levels may differ. Of the five sites that S has, only three were calculated.", "VASP then ran DD-RSH-CAM on two of the defect's structures and on the perfect cell, with the atoms held. Those are the states that were stable in r²SCAN or might become so, and the hybrid hasn't tested any other charge. The valence-band top is the perfect cell's highest level, moved by r²SCAN's step from its k-point to the true top, and the gap of 1.7 eV is DD-RSH-CAM's by our DFT code. DD-RSH-CAM's share of exact exchange falls from 100% at short range to 12% at long range, which is the inverse of the crystal's electronic permittivity, and is half way between at 0.4 Å. In our tests DD-RSH-CAM gives Cu₂O its measured gap, but makes those of CuCl, CuBr and CuI 0.5 to 0.8 eV too wide.", "As the Fermi level rises through the gap, the defect's charge seems to go from +2 to 0. (+2/0) isn't settled: at a charge of +1, not every starting structure settled in the search for a distortion that traps its electron. Whatever that state's energy, the charges +2 and 0 cross 0.49 eV above the valence-band top and 1.18 eV below the conduction-band bottom. The charge of 0 may not be stable at all, since the state at a charge of +1 may lie lower. No negative state was found to be stable in the gap.", "Counting from the valence-band top, the study from r²SCAN's energies, in HSE06's gap of 1.2 eV, has (+2/0) unsettled at 0.09 eV.", "At a charge of +2, its nearest Zn (at first 2.29 Å away) moves about 0.55 Å outwards, its 2 nearest Cu (at first 2.30 Å away) move about 0.6 Å outwards, and its nearest In (at first 2.46 Å away) moves about 0.75 Å outwards. At a charge of 0, its nearest Zn (at first 2.29 Å away) moves about 0.15 Å inwards, its 2 nearest Cu (at first 2.30 Å away) move about 0.55 Å outwards, and its nearest In (at first 2.46 Å away) moves about 0.6 Å inwards.", "No run was made at a negative charge, since the search stops where PBEsol shows no level of the defect's own for more electrons, so such a state isn't ruled out. Not every starting structure settled in the search for a distortion that traps an electron at a charge of +2, so a lower state at a charge of +1 may have been missed."]}, "run_times": {"this_property": ["Our DFT code, r²SCAN DFPT permittivity and Born charges with their ground state (10 atoms, 192 k-points, further k-points of its own for the field's response): 4.4 min on 4 vCPUs (Intel Xeon 6975P-C).", "Our DFT code, RPA@r²SCAN dielectric matrix at one q-point with its ground state (10 atoms, 6 k-points, 871 empty bands, 150 eV screening cutoff): 34 s on 16 vCPUs (AMD EPYC).", "Our DFT code, DD-RSH-CAM single point (10 atoms, 100 k-points): 4.2 min on 16 vCPUs (AMD EPYC).", "Our DFT code, r²SCAN single point (10 atoms, 48 k-points): 11 s on 4 vCPUs (Intel Xeon 6975P-C).", "Our DFT code, HSE06 single point (10 atoms, 100 k-points): 2.9 min on 16 vCPUs (AMD EPYC).", "Our DFT code, r²SCAN single point with band energies (10 atoms, 100 k-points, bands at 4 k-points): 15 s on 4 vCPUs (AMD EPYC).", "Our DFT code, r²SCAN DFPT permittivity and Born charges with their ground state (10 atoms, 48 k-points): 2.2 min on 16 vCPUs (AMD EPYC).", "Our DFT code, r²SCAN DFPT Γ-point phonons with their ground state (10 atoms, 48 k-points): 14 min on 16 vCPUs (AMD EPYC).", "pydefect, finite-size charge corrections, 11 runs: 2 s each on 4 vCPUs (Intel Xeon), summing to 22 s.", "Its runs, timed or not, include those on the perfect crystal, and the semilocal search for the defect's structures."]}}